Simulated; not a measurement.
{"material": "amorphous Ta₀.₈Si₀.₂O₂.₄ on GaN", "family": "amorphous insulators on GaN and silicon carbide", "design": {"channel": "GaN", "host": "Ta", "guest": "Si", "share": 0.2, "nitrogen": 0}, "what": "one periodic stack of amorphous Ta₀.₈Si₀.₂O₂.₄ and GaN(0001), with two interfaces", "formula": "Ga120Ta24H18N120O81Si6", "method": "Quenched from the melt with the learned potential PET-MAD, and partly relaxed in r²SCAN with the channel's inner planes held. The barriers use this stack's line-up, HSE06 edges for the channel, and dielectric-dependent PBE0 edges for the vibrating glass. The channel is two mirrored halves, whose backs are capped with hydrogen and face each other across a gap.", "check_against_measurements": {"summary": "Barriers for holes were compared with 18 photoemission values from three groups, mostly of simple oxides on GaN. A change of insulator within one group's values was 0.63 eV off, against 1.03 eV for predicting no change, but among the metal oxides alone it was hardly better than predicting no change. Barriers for electrons failed the same check (1.6 eV off, no better than no change), and oxynitrides, the interface's own dipole and the other properties are unchecked.", "properties": {"barrier for holes": {"bar": "missed, with an error in a change of 0.63 eV, where 0.5 was allowed and predicting no change gives 1.03", "least_change_taken_as_resolved": "0.65 eV"}}, "failed": {"barrier for electrons": "an error in a change of 1.63 eV, against a bar of 0.50 and 1.60 for predicting no change"}}, "known_limit": "Against 12 measured cases on GaN and SiC, ten of this method's conduction edges were within about 0.8 eV, as often high as low. MgO's was about 3 eV too low, and that of an oxide of Al and Ti 1.5 eV too high. So a change in the barrier for electrons between insulators was no better than predicting none.", "caveats": ["By our own rule, a cell is partly crystallised if its cations' strongest Bragg peak is over half a perfect crystal's. Glassy ones have 0.15 to 0.4 of it, and some lie between.", "The hybrid's gaps of these glasses can miss those of real films by about 2 eV either way. Silica's is 9.9 eV against a measured 8.9 (Afanas'ev and Stesmans, 2000), and MgO's barriers on GaN are 2.3 eV for holes and 0.1 for electrons, against a measured 1.2 and 2.8 (Supardan and colleagues, 2019)."], "against_photoemission": "This very pair wasn't compared. In the check's Ta₂O₅ on GaN, the insulator's conduction edge over the channel's valence edge is 0.78 eV above one group's measured value, and the barrier for holes is 0.44 eV above one group's measured value. This design may miss by another amount.", "quench_ps": 13.8, "partly_crystallised": false, "strongest_bragg_peak_of_the_cations": 0.28, "barriers_ev": {"electrons": 1.694, "holes": 1.208}, "r2scan_gap_at_one_k_point_ev": 2.392, "largest_force_left_ev_angstrom": 0.057, "structure_from_learned_potential": {"lattice_angstrom": [[9.567, 5.524, 0.0], [-9.567, 5.524, 0.0], [0.0, 0.0, 46.006]], "sites_fractional": [["Ga", 0.9982, 0.5045, 0.6096], ["Ga", 0.1656, 0.8378, 0.6102], ["Ga", 0.9944, 0.9964, 0.6055], ["Ga", 0.1625, 0.3337, 0.6145], ["Ga", 0.3341, 0.6748, 0.6117], ["Ga", 0.3309, 0.1682, 0.6098], ["Ga", 0.5037, 0.4991, 0.6116], ["Ga", 0.6651, 0.8325, 0.608], ["Ga", 0.5067, 0.0122, 0.6123], ["Ga", 0.6738, 0.3357, 0.6054], ["Ga", 0.8352, 0.6683, 0.6084], ["Ga", 0.8329, 0.1641, 0.6066], ["N", 0.1678, 0.6717, 0.5963], ["N", 0.3352, 0.003, 0.5971], ["N", 0.1636, 0.1702, 0.5963], ["N", 0.3342, 0.5024, 0.5998], ["N", 0.4999, 0.8398, 0.5973], ["N", 0.4998, 0.3318, 0.5962], ["N", 0.665, 0.665, 0.5957], ["N", 0.8302, 0.9974, 0.5933], ["N", 0.6692, 0.1676, 0.5936], ["N", 0.8376, 0.5056, 0.5933], ["N", 0.0003, 0.8326, 0.5943], ["N", 0.0011, 0.337, 0.5971], ["Ga", 0.167, 0.6677, 0.5538], ["Ga", 0.334, 0.0003, 0.5542], ["Ga", 0.1667, 0.1684, 0.5537], ["Ga", 0.3332, 0.5002, 0.5552], ["Ga", 0.4994, 0.8346, 0.5542], ["Ga", 0.4994, 0.3331, 0.5534], ["Ga", 0.6663, 0.6659, 0.5534], ["Ga", 0.8326, 0.9994, 0.5519], ["Ga", 0.6663, 0.1657, 0.5523], ["Ga", 0.8349, 0.5012, 0.5521], ["Ga", 0.0003, 0.8324, 0.5525], ["Ga", 0.0012, 0.3345, 0.554], ["N", 0.0, 0.5, 0.5395], ["N", 0.1667, 0.8333, 0.5395], ["N", 0.0, 0.0, 0.5395], ["N", 0.1667, 0.3333, 0.5395], ["N", 0.3333, 0.6667, 0.5395], ["N", 0.3333, 0.1667, 0.5395], ["N", 0.5, 0.5, 0.5395], ["N", 0.6667, 0.8333, 0.5395], ["N", 0.5, 0.0, 0.5395], ["N", 0.6667, 0.3333, 0.5395], ["N", 0.8333, 0.6667, 0.5395], ["N", 0.8333, 0.1667, 0.5395], ["Ga", 0.0, 0.5, 0.497], ["Ga", 0.1667, 0.8333, 0.497], ["Ga", 0.0, 0.0, 0.497], ["Ga", 0.1667, 0.3333, 0.497], ["Ga", 0.3333, 0.6667, 0.497], ["Ga", 0.3333, 0.1667, 0.497], ["Ga", 0.5, 0.5, 0.497], ["Ga", 0.6667, 0.8333, 0.497], ["Ga", 0.5, 0.0, 0.497], ["Ga", 0.6667, 0.3333, 0.497], ["Ga", 0.8333, 0.6667, 0.497], ["Ga", 0.8333, 0.1667, 0.497], ["N", 0.1667, 0.6667, 0.4831], ["N", 0.3333, 1.0, 0.4831], ["N", 0.1667, 0.1667, 0.4831], ["N", 0.3333, 0.5, 0.4831], ["N", 0.5, 0.8333, 0.4831], ["N", 0.5, 0.3333, 0.4831], ["N", 0.6667, 0.6667, 0.4831], ["N", 0.8333, 1.0, 0.4831], ["N", 0.6667, 0.1667, 0.4831], ["N", 0.8333, 0.5, 0.4831], ["N", 0.0, 0.8333, 0.4831], ["N", 1.0, 0.3333, 0.4831], ["Ga", 0.1667, 0.6667, 0.4405], ["Ga", 0.3333, 1.0, 0.4405], ["Ga", 0.1667, 0.1667, 0.4405], ["Ga", 0.3333, 0.5, 0.4405], ["Ga", 0.5, 0.8333, 0.4405], ["Ga", 0.5, 0.3333, 0.4405], ["Ga", 0.6667, 0.6667, 0.4405], ["Ga", 0.8333, 1.0, 0.4405], ["Ga", 0.6667, 0.1667, 0.4405], ["Ga", 0.8333, 0.5, 0.4405], ["Ga", 0.0, 0.8333, 0.4405], ["Ga", 1.0, 0.3333, 0.4405], ["N", 0.0, 0.5, 0.4266], ["N", 0.1667, 0.8333, 0.4266], ["N", 0.0, 0.0, 0.4266], ["N", 0.1667, 0.3333, 0.4266], ["N", 0.3333, 0.6667, 0.4266], ["N", 0.3333, 0.1667, 0.4266], ["N", 0.5, 0.5, 0.4266], ["N", 0.6667, 0.8333, 0.4266], ["N", 0.5, 0.0, 0.4266], ["N", 0.6667, 0.3333, 0.4266], ["N", 0.8333, 0.6667, 0.4266], ["N", 0.8333, 0.1667, 0.4266], ["Ga", 0.0, 0.5, 0.3841], ["Ga", 0.1667, 0.8333, 0.3841], ["Ga", 0.0, 0.0, 0.3841], ["Ga", 0.1667, 0.3333, 0.3841], ["Ga", 0.3333, 0.6667, 0.3841], ["Ga", 0.3333, 0.1667, 0.3841], ["Ga", 0.5, 0.5, 0.3841], ["Ga", 0.6667, 0.8333, 0.3841], ["Ga", 0.5, 0.0, 0.3841], ["Ga", 0.6667, 0.3333, 0.3841], ["Ga", 0.8333, 0.6667, 0.3841], ["Ga", 0.8333, 0.1667, 0.3841], ["N", 0.1667, 0.6667, 0.3701], ["N", 0.3333, 1.0, 0.3701], ["N", 0.1667, 0.1667, 0.3701], ["N", 0.3333, 0.5, 0.3701], ["N", 0.5, 0.8333, 0.3701], ["N", 0.5, 0.3333, 0.3701], ["N", 0.6667, 0.6667, 0.3701], ["N", 0.8333, 1.0, 0.3701], ["N", 0.6667, 0.1667, 0.3701], ["N", 0.8333, 0.5, 0.3701], ["N", 0.0, 0.8333, 0.3701], ["N", 1.0, 0.3333, 0.3701], ["H", 0.3333, 1.0, 0.348], ["H", 0.1667, 0.1667, 0.348], ["H", 0.3333, 0.5, 0.348], ["H", 0.5, 0.8333, 0.348], ["H", 0.6667, 0.6667, 0.348], ["H", 0.6667, 0.1667, 0.348], ["H", 0.8333, 0.5, 0.348], ["H", 0.0, 0.8333, 0.348], ["H", 1.0, 0.3333, 0.348], ["Ga", 0.9952, 0.4987, 0.0011], ["Ga", 0.1666, 0.8305, 0.0004], ["Ga", 0.0013, 0.0051, 1.0], ["Ga", 0.1716, 0.3361, 0.9996], ["Ga", 0.3285, 0.6633, 0.0023], ["Ga", 0.3323, 0.1629, 0.0023], ["Ga", 0.4977, 0.4916, 0.003], ["Ga", 0.6613, 0.8269, 0.9996], ["Ga", 0.5023, 0.9962, 0.9968], ["Ga", 0.6633, 0.3289, 0.0006], ["Ga", 0.8286, 0.6633, 0.0003], ["Ga", 0.833, 0.1635, 0.9978], ["N", 0.1623, 0.6631, 0.0152], ["N", 0.3358, 0.9948, 0.0131], ["N", 0.1681, 0.1689, 0.0148], ["N", 0.3357, 0.5012, 0.0154], ["N", 0.4985, 0.8316, 0.0139], ["N", 0.499, 0.3266, 0.0164], ["N", 0.6648, 0.6644, 0.0144], ["N", 0.8283, 0.9958, 0.0129], ["N", 0.6671, 0.1617, 0.0127], ["N", 0.8267, 0.4969, 0.0148], ["N", 0.9982, 0.8343, 0.0129], ["N", 0.9989, 0.3305, 0.0124], ["Ga", 0.166, 0.6663, 0.057], ["Ga", 0.3346, 0.999, 0.056], ["Ga", 0.1671, 0.1674, 0.0567], ["Ga", 0.3336, 0.5001, 0.0571], ["Ga", 0.5004, 0.834, 0.0561], ["Ga", 0.5004, 0.3324, 0.0575], ["Ga", 0.6669, 0.667, 0.0566], ["Ga", 0.8323, 0.9995, 0.0558], ["Ga", 0.6666, 0.1653, 0.0556], ["Ga", 0.832, 0.4995, 0.0567], ["Ga", 0.9997, 0.8337, 0.0559], ["Ga", 0.9997, 0.3325, 0.0557], ["N", 0.0, 0.5, 0.0704], ["N", 0.1667, 0.8333, 0.0704], ["N", 0.0, 0.0, 0.0704], ["N", 0.1667, 0.3333, 0.0704], ["N", 0.3333, 0.6667, 0.0704], ["N", 0.3333, 0.1667, 0.0704], ["N", 0.5, 0.5, 0.0704], ["N", 0.6667, 0.8333, 0.0704], ["N", 0.5, 0.0, 0.0704], ["N", 0.6667, 0.3333, 0.0704], ["N", 0.8333, 0.6667, 0.0704], ["N", 0.8333, 0.1667, 0.0704], ["Ga", 0.0, 0.5, 0.1129], ["Ga", 0.1667, 0.8333, 0.1129], ["Ga", 0.0, 0.0, 0.1129], ["Ga", 0.1667, 0.3333, 0.1129], ["Ga", 0.3333, 0.6667, 0.1129], ["Ga", 0.3333, 0.1667, 0.1129], ["Ga", 0.5, 0.5, 0.1129], ["Ga", 0.6667, 0.8333, 0.1129], ["Ga", 0.5, 0.0, 0.1129], ["Ga", 0.6667, 0.3333, 0.1129], ["Ga", 0.8333, 0.6667, 0.1129], ["Ga", 0.8333, 0.1667, 0.1129], ["N", 0.1667, 0.6667, 0.1268], ["N", 0.3333, 1.0, 0.1268], ["N", 0.1667, 0.1667, 0.1268], ["N", 0.3333, 0.5, 0.1268], ["N", 0.5, 0.8333, 0.1268], ["N", 0.5, 0.3333, 0.1268], ["N", 0.6667, 0.6667, 0.1268], ["N", 0.8333, 1.0, 0.1268], ["N", 0.6667, 0.1667, 0.1268], ["N", 0.8333, 0.5, 0.1268], ["N", 0.0, 0.8333, 0.1268], ["N", 1.0, 0.3333, 0.1268], ["Ga", 0.1667, 0.6667, 0.1694], ["Ga", 0.3333, 1.0, 0.1694], ["Ga", 0.1667, 0.1667, 0.1694], ["Ga", 0.3333, 0.5, 0.1694], ["Ga", 0.5, 0.8333, 0.1694], ["Ga", 0.5, 0.3333, 0.1694], ["Ga", 0.6667, 0.6667, 0.1694], ["Ga", 0.8333, 1.0, 0.1694], ["Ga", 0.6667, 0.1667, 0.1694], ["Ga", 0.8333, 0.5, 0.1694], ["Ga", 0.0, 0.8333, 0.1694], ["Ga", 1.0, 0.3333, 0.1694], ["N", 0.0, 0.5, 0.1833], ["N", 0.1667, 0.8333, 0.1833], ["N", 0.0, 0.0, 0.1833], ["N", 0.1667, 0.3333, 0.1833], ["N", 0.3333, 0.6667, 0.1833], ["N", 0.3333, 0.1667, 0.1833], ["N", 0.5, 0.5, 0.1833], ["N", 0.6667, 0.8333, 0.1833], ["N", 0.5, 0.0, 0.1833], ["N", 0.6667, 0.3333, 0.1833], ["N", 0.8333, 0.6667, 0.1833], ["N", 0.8333, 0.1667, 0.1833], ["Ga", 0.0, 0.5, 0.2258], ["Ga", 0.1667, 0.8333, 0.2258], ["Ga", 0.0, 0.0, 0.2258], ["Ga", 0.1667, 0.3333, 0.2258], ["Ga", 0.3333, 0.6667, 0.2258], ["Ga", 0.3333, 0.1667, 0.2258], ["Ga", 0.5, 0.5, 0.2258], ["Ga", 0.6667, 0.8333, 0.2258], ["Ga", 0.5, 0.0, 0.2258], ["Ga", 0.6667, 0.3333, 0.2258], ["Ga", 0.8333, 0.6667, 0.2258], ["Ga", 0.8333, 0.1667, 0.2258], ["N", 0.1667, 0.6667, 0.2397], ["N", 0.3333, 1.0, 0.2397], ["N", 0.1667, 0.1667, 0.2397], ["N", 0.3333, 0.5, 0.2397], ["N", 0.5, 0.8333, 0.2397], ["N", 0.5, 0.3333, 0.2397], ["N", 0.6667, 0.6667, 0.2397], ["N", 0.8333, 1.0, 0.2397], ["N", 0.6667, 0.1667, 0.2397], ["N", 0.8333, 0.5, 0.2397], ["N", 0.0, 0.8333, 0.2397], ["N", 1.0, 0.3333, 0.2397], ["H", 0.3333, 1.0, 0.2619], ["H", 0.1667, 0.1667, 0.2619], ["H", 0.3333, 0.5, 0.2619], ["H", 0.5, 0.8333, 0.2619], ["H", 0.6667, 0.6667, 0.2619], ["H", 0.6667, 0.1667, 0.2619], ["H", 0.8333, 0.5, 0.2619], ["H", 0.0, 0.8333, 0.2619], ["H", 1.0, 0.3333, 0.2619], ["O", 0.6448, 0.2932, 0.9609], ["O", 0.8177, 0.6682, 0.9585], ["O", 0.0568, 0.2658, 0.92], ["Si", 0.2131, 0.8745, 0.7233], ["Ta", 0.0823, 0.2994, 0.6944], ["Ta", 0.1399, 0.017, 0.6687], ["O", 0.1218, 0.7331, 0.7041], ["O", 0.6693, 0.0325, 0.6931], ["Ta", 0.7352, 0.2486, 0.818], ["Ta", 0.1627, 0.0768, 0.8394], ["Ta", 0.6953, 0.4938, 0.6696], ["O", 0.0259, 0.5409, 0.6495], ["O", 0.0447, 0.6094, 0.9086], ["O", 0.2197, 0.4034, 0.9625], ["O", 0.1758, 0.5051, 0.6986], ["O", 0.5669, 0.1278, 0.7444], ["O", 0.8095, 0.3707, 0.909], ["O", 0.9025, 0.2883, 0.687], ["O", 0.8315, 0.2227, 0.7874], ["Ta", 0.6365, 0.6911, 0.7236], ["Ta", 0.4209, 0.0023, 0.8264], ["O", 0.8368, 0.4137, 0.8368], ["O", 0.3659, 0.8928, 0.7259], ["Si", 0.0549, 0.924, 0.7732], ["Si", 0.5026, 0.1899, 0.7678], ["Ta", 0.1661, 0.6361, 0.6755], ["O", 0.7427, 0.3629, 0.6433], ["O", 0.3873, 0.7817, 0.9015], ["O", 0.4224, 0.2619, 0.7519], ["O", 0.6283, 0.7872, 0.9593], ["O", 0.3176, 0.6958, 0.9628], ["O", 0.5557, 0.9484, 0.812], ["Ta", 0.2527, 0.4097, 0.9226], ["Ta", 0.2454, 0.3819, 0.8062], ["Ta", 0.6692, 0.8866, 0.8325], ["O", 0.6791, 0.8313, 0.648], ["O", 0.9983, 0.0135, 0.7562], ["O", 0.487, 0.5043, 0.7248], ["Ta", 0.8148, 0.9737, 0.67], ["O", 0.8354, 0.162, 0.9551], ["Si", 0.9512, 0.1232, 0.9385], ["O", 0.969, 0.5295, 0.9637], ["O", 0.709, 0.733, 0.9026], ["O", 0.1494, 0.8694, 0.65], ["O", 0.6601, 0.3248, 0.6935], ["O", 0.0712, 0.1579, 0.8609], ["O", 0.6261, 0.289, 0.7906], ["O", 0.017, 0.0739, 0.9632], ["O", 0.1104, 0.5968, 0.8566], ["O", 0.3948, 0.0572, 0.7888], ["O", 0.8957, 0.0202, 0.9109], ["Ta", 0.5693, 0.9674, 0.7282], ["O", 0.5199, 0.7726, 0.7235], ["O", 0.238, 0.2992, 0.7169], ["O", 0.8541, 0.6161, 0.8712], ["O", 0.9597, 0.9571, 0.6455], ["O", 0.5748, 0.1543, 0.8436], ["O", 0.7753, 0.859, 0.7028], ["O", 0.4474, 0.5975, 0.9284], ["Ta", 0.4625, 0.7911, 0.9381], ["O", 0.1481, 0.8192, 0.9606], ["O", 0.9896, 0.244, 0.7353], ["O", 0.6189, 0.4675, 0.9164], ["O", 0.9542, 0.3228, 0.873], ["O", 0.5119, 0.7595, 0.854], ["Ta", 0.9992, 0.682, 0.9404], ["O", 0.1414, 0.3265, 0.6545], ["O", 0.5294, 0.9751, 0.9561], ["O", 0.8128, 0.9495, 0.7976], ["Ta", 0.9403, 0.4923, 0.8747], ["O", 0.7244, 0.0052, 0.7507], ["O", 0.3164, 0.8243, 0.8425], ["O", 0.3378, 0.3068, 0.9144], ["O", 0.7238, 0.0969, 0.8992], ["O", 0.2505, 0.5099, 0.8895], ["Ta", 0.7124, 0.215, 0.6713], ["O", 0.2104, 0.9994, 0.7047], ["O", 0.141, 0.8703, 0.7541], ["O", 0.5236, 0.4629, 0.9647], ["O", 0.0673, 0.2465, 0.7963], ["O", 0.5491, 0.0895, 0.6492], ["O", 0.7814, 0.1062, 0.8405], ["O", 0.7277, 0.6058, 0.7023], ["O", 0.6962, 0.7181, 0.7614], ["Ta", 0.896, 0.1308, 0.8756], ["O", 0.3492, 0.1716, 0.9632], ["O", 0.9842, 0.8171, 0.9134], ["O", 0.284, 0.1596, 0.6496], ["O", 0.3034, 0.28, 0.8266], ["Si", 0.7812, 0.7896, 0.7911], ["O", 0.8071, 0.9194, 0.862], ["O", 0.8104, 0.1215, 0.6459], ["Ta", 0.6369, 0.6235, 0.9356], ["Ta", 0.8807, 0.7909, 0.8806], ["O", 0.1429, 0.0204, 0.8005], ["O", 0.3314, 0.4252, 0.7698], ["Ta", 0.4817, 0.2923, 0.9369], ["O", 0.2865, 0.5389, 0.8289], ["O", 0.0178, 0.0942, 0.6878], ["O", 0.5213, 0.1729, 0.9143], ["O", 0.8318, 0.6386, 0.6476], ["O", 0.3221, 0.7119, 0.6513], ["O", 0.9239, 0.7852, 0.7879], ["O", 0.3123, 0.0615, 0.8514], ["Si", 0.3649, 0.3642, 0.7397], ["Ta", 0.6998, 0.2044, 0.9267], ["O", 0.539, 0.4727, 0.6506], ["Ta", 0.9127, 0.1288, 0.7662], ["Ta", 0.3109, 0.666, 0.8626], ["O", 0.6765, 0.7203, 0.8182], ["O", 0.0285, 0.8988, 0.8536]]}, "structure_after_r2scan": {"lattice_angstrom": [[9.567, 5.524, 0.0], [-9.567, 5.524, 0.0], [0.0, 0.0, 46.006]], "sites_fractional": [["Ga", 0.9994, 0.5039, 0.6101], ["Ga", 0.1664, 0.8373, 0.6103], ["Ga", 0.9956, 0.9961, 0.606], ["Ga", 0.1634, 0.3329, 0.6147], ["Ga", 0.335, 0.6744, 0.6118], ["Ga", 0.3319, 0.1676, 0.6099], ["Ga", 0.5049, 0.4989, 0.6118], ["Ga", 0.6671, 0.8328, 0.6083], ["Ga", 0.5079, 0.0117, 0.6125], ["Ga", 0.6749, 0.3351, 0.6059], ["Ga", 0.8362, 0.6676, 0.6085], ["Ga", 0.834, 0.1642, 0.6068], ["N", 0.1687, 0.6712, 0.5964], ["N", 0.3365, 0.0027, 0.5971], ["N", 0.1648, 0.1697, 0.5964], ["N", 0.3353, 0.5019, 0.5999], ["N", 0.5014, 0.8395, 0.5974], ["N", 0.5012, 0.3317, 0.5964], ["N", 0.666, 0.6648, 0.5959], ["N", 0.832, 0.9977, 0.5935], ["N", 0.6702, 0.1675, 0.5937], ["N", 0.8387, 0.5047, 0.5935], ["N", 0.0011, 0.8325, 0.5944], ["N", 0.0024, 0.3368, 0.5971], ["Ga", 0.1669, 0.6675, 0.554], ["Ga", 0.3342, 0.0002, 0.5542], ["Ga", 0.1667, 0.1683, 0.5538], ["Ga", 0.3333, 0.5001, 0.5553], ["Ga", 0.4997, 0.8347, 0.5543], ["Ga", 0.4997, 0.3332, 0.5536], ["Ga", 0.6665, 0.6659, 0.5535], ["Ga", 0.8328, 0.9995, 0.552], ["Ga", 0.6664, 0.1658, 0.5524], ["Ga", 0.8351, 0.5012, 0.5523], ["Ga", 0.0003, 0.8324, 0.5527], ["Ga", 0.0013, 0.3346, 0.5542], ["N", 0.0, 0.5, 0.5395], ["N", 0.1667, 0.8333, 0.5395], ["N", 0.0, 0.0, 0.5395], ["N", 0.1667, 0.3333, 0.5395], ["N", 0.3333, 0.6667, 0.5395], ["N", 0.3333, 0.1667, 0.5395], ["N", 0.5, 0.5, 0.5395], ["N", 0.6667, 0.8333, 0.5395], ["N", 0.5, 0.0, 0.5395], ["N", 0.6667, 0.3333, 0.5395], ["N", 0.8333, 0.6667, 0.5395], ["N", 0.8333, 0.1667, 0.5395], ["Ga", 0.0, 0.5, 0.497], ["Ga", 0.1667, 0.8333, 0.497], ["Ga", 0.0, 0.0, 0.497], ["Ga", 0.1667, 0.3333, 0.497], ["Ga", 0.3333, 0.6667, 0.497], ["Ga", 0.3333, 0.1667, 0.497], ["Ga", 0.5, 0.5, 0.497], ["Ga", 0.6667, 0.8333, 0.497], ["Ga", 0.5, 0.0, 0.497], ["Ga", 0.6667, 0.3333, 0.497], ["Ga", 0.8333, 0.6667, 0.497], ["Ga", 0.8333, 0.1667, 0.497], ["N", 0.1667, 0.6667, 0.4831], ["N", 0.3333, 1.0, 0.4831], ["N", 0.1667, 0.1667, 0.4831], ["N", 0.3333, 0.5, 0.4831], ["N", 0.5, 0.8333, 0.4831], ["N", 0.5, 0.3333, 0.4831], ["N", 0.6667, 0.6667, 0.4831], ["N", 0.8333, 1.0, 0.4831], ["N", 0.6667, 0.1667, 0.4831], ["N", 0.8333, 0.5, 0.4831], ["N", 0.0, 0.8333, 0.4831], ["N", 1.0, 0.3333, 0.4831], ["Ga", 0.1667, 0.6667, 0.4405], ["Ga", 0.3333, 1.0, 0.4405], ["Ga", 0.1667, 0.1667, 0.4405], ["Ga", 0.3333, 0.5, 0.4405], ["Ga", 0.5, 0.8333, 0.4405], ["Ga", 0.5, 0.3333, 0.4405], ["Ga", 0.6667, 0.6667, 0.4405], ["Ga", 0.8333, 1.0, 0.4405], ["Ga", 0.6667, 0.1667, 0.4405], ["Ga", 0.8333, 0.5, 0.4405], ["Ga", 0.0, 0.8333, 0.4405], ["Ga", 1.0, 0.3333, 0.4405], ["N", 0.0, 0.5, 0.4266], ["N", 0.1667, 0.8333, 0.4266], ["N", 0.0, 0.0, 0.4266], ["N", 0.1667, 0.3333, 0.4266], ["N", 0.3333, 0.6667, 0.4266], ["N", 0.3333, 0.1667, 0.4266], ["N", 0.5, 0.5, 0.4266], ["N", 0.6667, 0.8333, 0.4266], ["N", 0.5, 0.0, 0.4266], ["N", 0.6667, 0.3333, 0.4266], ["N", 0.8333, 0.6667, 0.4266], ["N", 0.8333, 0.1667, 0.4266], ["Ga", 0.0, 0.5, 0.3841], ["Ga", 0.1667, 0.8333, 0.3841], ["Ga", 0.0, 0.0, 0.3841], ["Ga", 0.1667, 0.3333, 0.3841], ["Ga", 0.3333, 0.6667, 0.3841], ["Ga", 0.3333, 0.1667, 0.3841], ["Ga", 0.5, 0.5, 0.3841], ["Ga", 0.6667, 0.8333, 0.3841], ["Ga", 0.5, 0.0, 0.3841], ["Ga", 0.6667, 0.3333, 0.3841], ["Ga", 0.8333, 0.6667, 0.3841], ["Ga", 0.8333, 0.1667, 0.3841], ["N", 0.1667, 0.6667, 0.3701], ["N", 0.3333, 1.0, 0.3701], ["N", 0.1667, 0.1667, 0.3701], ["N", 0.3333, 0.5, 0.3701], ["N", 0.5, 0.8333, 0.3701], ["N", 0.5, 0.3333, 0.3701], ["N", 0.6667, 0.6667, 0.3701], ["N", 0.8333, 1.0, 0.3701], ["N", 0.6667, 0.1667, 0.3701], ["N", 0.8333, 0.5, 0.3701], ["N", 0.0, 0.8333, 0.3701], ["N", 1.0, 0.3333, 0.3701], ["H", 0.3333, 1.0, 0.348], ["H", 0.1667, 0.1667, 0.348], ["H", 0.3333, 0.5, 0.348], ["H", 0.5, 0.8333, 0.348], ["H", 0.6667, 0.6667, 0.348], ["H", 0.6667, 0.1667, 0.348], ["H", 0.8333, 0.5, 0.348], ["H", 0.0, 0.8333, 0.348], ["H", 1.0, 0.3333, 0.348], ["Ga", 0.9952, 0.4998, 0.0009], ["Ga", 0.1664, 0.8316, 0.0003], ["Ga", 0.0015, 0.0071, 1.0], ["Ga", 0.1708, 0.3368, 0.9994], ["Ga", 0.3281, 0.6642, 0.0019], ["Ga", 0.3321, 0.1637, 0.0021], ["Ga", 0.4975, 0.4922, 0.0028], ["Ga", 0.6609, 0.8276, 0.9996], ["Ga", 0.5023, 0.9969, 0.9969], ["Ga", 0.6632, 0.3301, 0.0004], ["Ga", 0.8287, 0.6644, 0.0], ["Ga", 0.8328, 0.165, 0.998], ["N", 0.1624, 0.6643, 0.0151], ["N", 0.3358, 0.9958, 0.0131], ["N", 0.1686, 0.1702, 0.0148], ["N", 0.3355, 0.502, 0.015], ["N", 0.4983, 0.8321, 0.0139], ["N", 0.4991, 0.3274, 0.0162], ["N", 0.6647, 0.6649, 0.0142], ["N", 0.828, 0.9969, 0.0128], ["N", 0.667, 0.163, 0.0127], ["N", 0.8268, 0.4982, 0.0146], ["N", 0.9979, 0.8356, 0.0127], ["N", 0.9988, 0.3317, 0.0124], ["Ga", 0.166, 0.6665, 0.0569], ["Ga", 0.3346, 0.9992, 0.0559], ["Ga", 0.1672, 0.1677, 0.0567], ["Ga", 0.3335, 0.5003, 0.0569], ["Ga", 0.5002, 0.834, 0.0561], ["Ga", 0.5003, 0.3325, 0.0574], ["Ga", 0.6669, 0.667, 0.0565], ["Ga", 0.8322, 0.9997, 0.0557], ["Ga", 0.6665, 0.1656, 0.0556], ["Ga", 0.8319, 0.4997, 0.0566], ["Ga", 0.9996, 0.8338, 0.0558], ["Ga", 0.9997, 0.3328, 0.0557], ["N", 0.0, 0.5, 0.0704], ["N", 0.1667, 0.8333, 0.0704], ["N", 0.0, 0.0, 0.0704], ["N", 0.1667, 0.3333, 0.0704], ["N", 0.3333, 0.6667, 0.0704], ["N", 0.3333, 0.1667, 0.0704], ["N", 0.5, 0.5, 0.0704], ["N", 0.6667, 0.8333, 0.0704], ["N", 0.5, 0.0, 0.0704], ["N", 0.6667, 0.3333, 0.0704], ["N", 0.8333, 0.6667, 0.0704], ["N", 0.8333, 0.1667, 0.0704], ["Ga", 0.0, 0.5, 0.1129], ["Ga", 0.1667, 0.8333, 0.1129], ["Ga", 0.0, 0.0, 0.1129], ["Ga", 0.1667, 0.3333, 0.1129], ["Ga", 0.3333, 0.6667, 0.1129], ["Ga", 0.3333, 0.1667, 0.1129], ["Ga", 0.5, 0.5, 0.1129], ["Ga", 0.6667, 0.8333, 0.1129], ["Ga", 0.5, 0.0, 0.1129], ["Ga", 0.6667, 0.3333, 0.1129], ["Ga", 0.8333, 0.6667, 0.1129], ["Ga", 0.8333, 0.1667, 0.1129], ["N", 0.1667, 0.6667, 0.1268], ["N", 0.3333, 1.0, 0.1268], ["N", 0.1667, 0.1667, 0.1268], ["N", 0.3333, 0.5, 0.1268], ["N", 0.5, 0.8333, 0.1268], ["N", 0.5, 0.3333, 0.1268], ["N", 0.6667, 0.6667, 0.1268], ["N", 0.8333, 1.0, 0.1268], ["N", 0.6667, 0.1667, 0.1268], ["N", 0.8333, 0.5, 0.1268], ["N", 0.0, 0.8333, 0.1268], ["N", 1.0, 0.3333, 0.1268], ["Ga", 0.1667, 0.6667, 0.1694], ["Ga", 0.3333, 1.0, 0.1694], ["Ga", 0.1667, 0.1667, 0.1694], ["Ga", 0.3333, 0.5, 0.1694], ["Ga", 0.5, 0.8333, 0.1694], ["Ga", 0.5, 0.3333, 0.1694], ["Ga", 0.6667, 0.6667, 0.1694], ["Ga", 0.8333, 1.0, 0.1694], ["Ga", 0.6667, 0.1667, 0.1694], ["Ga", 0.8333, 0.5, 0.1694], ["Ga", 0.0, 0.8333, 0.1694], ["Ga", 1.0, 0.3333, 0.1694], ["N", 0.0, 0.5, 0.1833], ["N", 0.1667, 0.8333, 0.1833], ["N", 0.0, 0.0, 0.1833], ["N", 0.1667, 0.3333, 0.1833], ["N", 0.3333, 0.6667, 0.1833], ["N", 0.3333, 0.1667, 0.1833], ["N", 0.5, 0.5, 0.1833], ["N", 0.6667, 0.8333, 0.1833], ["N", 0.5, 0.0, 0.1833], ["N", 0.6667, 0.3333, 0.1833], ["N", 0.8333, 0.6667, 0.1833], ["N", 0.8333, 0.1667, 0.1833], ["Ga", 0.0, 0.5, 0.2258], ["Ga", 0.1667, 0.8333, 0.2258], ["Ga", 0.0, 0.0, 0.2258], ["Ga", 0.1667, 0.3333, 0.2258], ["Ga", 0.3333, 0.6667, 0.2258], ["Ga", 0.3333, 0.1667, 0.2258], ["Ga", 0.5, 0.5, 0.2258], ["Ga", 0.6667, 0.8333, 0.2258], ["Ga", 0.5, 0.0, 0.2258], ["Ga", 0.6667, 0.3333, 0.2258], ["Ga", 0.8333, 0.6667, 0.2258], ["Ga", 0.8333, 0.1667, 0.2258], ["N", 0.1667, 0.6667, 0.2397], ["N", 0.3333, 1.0, 0.2397], ["N", 0.1667, 0.1667, 0.2397], ["N", 0.3333, 0.5, 0.2397], ["N", 0.5, 0.8333, 0.2397], ["N", 0.5, 0.3333, 0.2397], ["N", 0.6667, 0.6667, 0.2397], ["N", 0.8333, 1.0, 0.2397], ["N", 0.6667, 0.1667, 0.2397], ["N", 0.8333, 0.5, 0.2397], ["N", 0.0, 0.8333, 0.2397], ["N", 1.0, 0.3333, 0.2397], ["H", 0.3333, 1.0, 0.2619], ["H", 0.1667, 0.1667, 0.2619], ["H", 0.3333, 0.5, 0.2619], ["H", 0.5, 0.8333, 0.2619], ["H", 0.6667, 0.6667, 0.2619], ["H", 0.6667, 0.1667, 0.2619], ["H", 0.8333, 0.5, 0.2619], ["H", 0.0, 0.8333, 0.2619], ["H", 1.0, 0.3333, 0.2619], ["O", 0.6452, 0.2983, 0.9606], ["O", 0.8168, 0.668, 0.9582], ["O", 0.053, 0.2669, 0.9188], ["Si", 0.2181, 0.8755, 0.7239], ["Ta", 0.0879, 0.2999, 0.695], ["Ta", 0.1433, 0.0163, 0.6691], ["O", 0.1254, 0.7339, 0.7048], ["O", 0.6685, 0.0294, 0.6934], ["Ta", 0.7431, 0.254, 0.8184], ["Ta", 0.1703, 0.0819, 0.8406], ["Ta", 0.6968, 0.4934, 0.6698], ["O", 0.0283, 0.5395, 0.65], ["O", 0.0482, 0.6139, 0.9085], ["O", 0.2151, 0.403, 0.9621], ["O", 0.1773, 0.5048, 0.6987], ["O", 0.5738, 0.1289, 0.7445], ["O", 0.8119, 0.3794, 0.9087], ["O", 0.9031, 0.281, 0.6879], ["O", 0.8388, 0.2274, 0.7875], ["Ta", 0.6431, 0.6913, 0.7248], ["Ta", 0.4284, 0.0099, 0.8267], ["O", 0.8446, 0.4229, 0.8358], ["O", 0.3707, 0.8931, 0.7261], ["Si", 0.0644, 0.9287, 0.7745], ["Si", 0.5105, 0.1926, 0.7679], ["Ta", 0.169, 0.6373, 0.6758], ["O", 0.7446, 0.3612, 0.6437], ["O", 0.3889, 0.7827, 0.9013], ["O", 0.4287, 0.261, 0.7513], ["O", 0.6271, 0.7874, 0.9593], ["O", 0.3174, 0.6951, 0.9623], ["O", 0.5675, 0.9619, 0.8119], ["Ta", 0.2522, 0.4138, 0.9222], ["Ta", 0.2511, 0.3844, 0.8071], ["Ta", 0.6778, 0.8961, 0.8327], ["O", 0.6846, 0.8354, 0.648], ["O", 0.0095, 0.0192, 0.7573], ["O", 0.4943, 0.5048, 0.7258], ["Ta", 0.8187, 0.9761, 0.6707], ["O", 0.836, 0.1672, 0.9553], ["Si", 0.9511, 0.1276, 0.9388], ["O", 0.9704, 0.5295, 0.9633], ["O", 0.7096, 0.7346, 0.9025], ["O", 0.1507, 0.8678, 0.65], ["O", 0.6623, 0.3247, 0.6937], ["O", 0.0783, 0.1641, 0.862], ["O", 0.6338, 0.293, 0.7904], ["O", 0.019, 0.082, 0.9637], ["O", 0.117, 0.607, 0.8565], ["O", 0.4016, 0.0613, 0.7889], ["O", 0.8947, 0.0212, 0.9117], ["Ta", 0.5749, 0.9668, 0.7292], ["O", 0.5259, 0.7718, 0.7255], ["O", 0.2466, 0.3011, 0.7163], ["O", 0.8567, 0.6212, 0.871], ["O", 0.9629, 0.9579, 0.6458], ["O", 0.5821, 0.1627, 0.844], ["O", 0.7774, 0.8586, 0.7028], ["O", 0.4475, 0.5985, 0.9278], ["Ta", 0.4638, 0.7933, 0.9382], ["O", 0.1483, 0.8207, 0.9605], ["O", 0.0009, 0.2484, 0.736], ["O", 0.6163, 0.468, 0.9158], ["O", 0.958, 0.3306, 0.8725], ["O", 0.5184, 0.7687, 0.8537], ["Ta", 0.9998, 0.6829, 0.9404], ["O", 0.1433, 0.3254, 0.6546], ["O", 0.5281, 0.9754, 0.9565], ["O", 0.8189, 0.9537, 0.7977], ["Ta", 0.9459, 0.499, 0.8742], ["O", 0.7363, 0.0114, 0.7501], ["O", 0.3245, 0.8291, 0.8413], ["O", 0.3345, 0.3079, 0.9142], ["O", 0.7303, 0.1068, 0.8993], ["O", 0.2506, 0.512, 0.889], ["Ta", 0.7136, 0.2128, 0.6721], ["O", 0.2159, 0.9993, 0.7048], ["O", 0.148, 0.8735, 0.7548], ["O", 0.5214, 0.4635, 0.9644], ["O", 0.0721, 0.2468, 0.7979], ["O", 0.5512, 0.0877, 0.6494], ["O", 0.7906, 0.1141, 0.8409], ["O", 0.7331, 0.6074, 0.7023], ["O", 0.7067, 0.7203, 0.7623], ["Ta", 0.9042, 0.1384, 0.8767], ["O", 0.3475, 0.1709, 0.9629], ["O", 0.985, 0.8195, 0.9136], ["O", 0.2865, 0.1579, 0.6496], ["O", 0.3107, 0.2846, 0.8276], ["Si", 0.7896, 0.7933, 0.7923], ["O", 0.8133, 0.9285, 0.8626], ["O", 0.8126, 0.1229, 0.646], ["Ta", 0.6365, 0.6235, 0.9352], ["Ta", 0.8824, 0.7949, 0.8808], ["O", 0.1538, 0.0244, 0.8018], ["O", 0.3326, 0.4197, 0.7701], ["Ta", 0.4785, 0.2929, 0.9366], ["O", 0.292, 0.5438, 0.8292], ["O", 0.0208, 0.0938, 0.6881], ["O", 0.5234, 0.1774, 0.9141], ["O", 0.8328, 0.6371, 0.6475], ["O", 0.3236, 0.7096, 0.6514], ["O", 0.9333, 0.791, 0.7894], ["O", 0.3185, 0.0645, 0.8526], ["Si", 0.3704, 0.3636, 0.7401], ["Ta", 0.7039, 0.2136, 0.9265], ["O", 0.5409, 0.4735, 0.6509], ["Ta", 0.9217, 0.1337, 0.7672], ["Ta", 0.3171, 0.6719, 0.8624], ["O", 0.6859, 0.727, 0.8195], ["O", 0.031, 0.9044, 0.8539]]}, "definitions": "The barrier for holes is the channel's valence edge less the insulator's, and that for electrons is the insulator's conduction edge less the channel's. By our own rule, the glass's valence edge passes over one filled level for every 20 anions, which in oxides usually puts it 0.2 to 0.7 eV under the highest, and with nitrogen can put it further. Its conduction edge passes over up to as many empty levels that are spread over fewer than ten atoms.", "run_times": ["r²SCAN and HSE06 on the channel's crystal (4 atoms): 11 s on 16 vCPUs (Intel Xeon).", "melt, quench and vibrations of the glass with PET-MAD, 6 runs (102 atoms): 1,055 to 2,287 s each on 4 vCPUs (AMD EPYC, Intel Xeon).", "r²SCAN relaxation of the glass in the DFT code, 6 runs (102 atoms): 179 to 364 s each on 16 vCPUs (AMD EPYC, Intel Xeon).", "levels of the glass in the DFT code, once with HSE06 and twice with dielectric-dependent PBE0, 6 runs (102 atoms): 189 to 661 s each on 16 vCPUs (AMD EPYC, Intel Xeon).", "melt and quench of the insulator on the channel with PET-MAD, 10 runs (279 atoms): 1,370 to 1,750 s each on 16 vCPUs (AMD EPYC).", "r²SCAN relaxation of the stack in the DFT code, 10 runs (369 atoms): 388 to 799 s each on 16 vCPUs (AMD EPYC, Intel Xeon)."]}